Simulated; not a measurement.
{"formula": "Mn5Al", "space_group": "Cmmm", "property": "electric field gradients and quadrupole couplings", "method": {"name": "r²SCAN", "program": "dft", "known_error": "In our tests on 74 crystals, none a known magnet or with a U, 83 quadrupole couplings lay typically 10% from the measured ones, but small ones can be far off, and in four salts with nearly degenerate d orbitals Fe's Mössbauer splittings were mostly 1.6 to 3 times too large."}, "notes": ["The gradients are for atoms at rest. Vzz is the tensor's principal value of largest size. A coupling is the size of eQVzz/h, for the isotope's tabulated quadrupole moment Q (Stone, IAEA, INDC(NDS)-0833, 2021). A site's number counts its element's sites in the structure's order.", "The remaining notes are on the crystal's structure and ground state.", "A non-collinear magnetic order, of which none was calculated, may be lower.", "r²SCAN can give a metal moments that are too large, or that the real one lacks, and can choose the wrong order.", "r²SCAN's large moments on Mn made several metals' volumes over 5% too large in our tests."], "caution": "Some of these results are doubtful; see the notes after them.", "values": {"sites": {"Mn1": {"Vzz_1e21_V_per_m2": -2.52, "asymmetry": 0.31, "isotope": "55Mn", "quadrupole_coupling_size_MHz": 20.1, "highest_NQR_line_MHz": 5.92}, "Mn2": {"Vzz_1e21_V_per_m2": -2.11, "asymmetry": 0.29, "isotope": "55Mn", "quadrupole_coupling_size_MHz": 16.9, "highest_NQR_line_MHz": 4.97}, "Mn3": {"Vzz_1e21_V_per_m2": -2.25, "asymmetry": 0.19, "isotope": "55Mn", "quadrupole_coupling_size_MHz": 17.9, "highest_NQR_line_MHz": 5.35}, "Al": {"Vzz_1e21_V_per_m2": 0.36, "asymmetry": 0.76, "Vzz_axis": "along b", "isotope": "27Al", "quadrupole_coupling_size_MHz": 1.27, "highest_NQR_line_MHz": 0.351}}}, "structure": {"cell": {"a": 3.87, "b": 11.063, "c": 3.867}, "sites": [["Mn", "2a", 0, 0, 0], ["Mn", "4i", 0, 0.334, 0], ["Mn", "4j", 0, 0.1692, 0.5], ["Al", "2c", 0.5, 0, 0.5]], "relaxed_in": "r²SCAN", "starting_structure": "a calculated one from the Alexandria database"}, "ground_state": {"method": "r²SCAN", "program": "dft", "energy_above_hull_meV_per_atom": 24, "magnetic_order": "ferrimagnetic", "kind_of_order_is_decided_in_this_method": false}, "notes_on_the_results": {"notes": ["By Löwdin's projections, Al's p orbital along the axis of Vzz holds 1.00 electrons, and the two across it 0.98 each on average. These counts move charge from anions to cations, so they compare only between sites with like neighbours, and to about 0.03 electron. In our tests an imbalance of under 0.2 electron followed the gradient poorly.", "At Mn1, Mn2 and Mn3, a coarser mesh of k-points may change the gradient by up to a quarter, or by 0.04 × 10²¹ V/m² where it is small.", "The gradients are those of the magnetic state, whose order, uneven filling of the orbitals or slight distortion can give a site a gradient or an asymmetry that the structure's symmetry forbids. Where it makes a site's atoms differ, the largest is given. Vzz runs from −2.11 to −1.68 at Mn2 and from −2.25 to −1.83 at Mn3. An NQR line leaves out the hyperfine field of that order, which would split it.", "The remaining notes are on the crystal's structure and ground state.", "The crystal's relaxation moved far from the starting structure.", "The magnetic order is undecided, since most of the net moment is that of Mn spins, alone or in chains or layers, on which the other spins' couplings largely cancel, and no order was obtained that differs only in that these alternate.", "In its magnetic order, a distortion shifts atoms by up to 0.08 Å, which is averaged out in the structure that is given."]}, "run_times": {"this_property": ["r²SCAN single point with electric field gradients, 2 runs (6 atoms, spin-polarised): 69 s (2,304 k-points) and 1.7 min (4,500 k-points) on 16 vCPUs (AMD EPYC).", "r²SCAN single point (6 atoms, 1,080 k-points, spin-polarised): 2.0 min on 4 vCPUs (AMD EPYC).", "Together these used 54 vCPU-minutes."]}}